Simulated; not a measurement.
{"formula": "SrPd2As2", "space_group": "I4/mmm", "property": "band gap", "method": {"name": "HSE06, without phonons or spin–orbit coupling", "program": "dft", "known_error": "In our tests HSE06 closed several narrow gaps, of up to 0.3 eV, and an optical one of 0.75 eV. A zero can also be false where the real crystal has a lower symmetry."}, "notes": ["The remaining notes are on the crystal's structure and ground state.", "A crystal with this formula and space group has been made, but this one began from another, predicted structure, and needn't have the same arrangement of atoms."], "values": {"band_gap_eV": 0.0}, "measured": ["Measured on SrPd2As2 (ThCr2Si2 type, collapsed tetragonal, I4/mmm): band gap 0 eV (a metal, no gap)."], "structure": {"cell": {"a": 4.414, "c": 20.576}, "sites": [["Sr", "4e", 0, 0, 0.1229], ["Pd", "4c", 0, 0.5, 0], ["Pd", "4e", 0, 0, 0.3092], ["As", "4d", 0, 0.5, 0.25], ["As", "4e", 0, 0, 0.4313]], "relaxed_in": "r²SCAN", "starting_structure": "a calculated one from the Alexandria database"}, "ground_state": {"method": "r²SCAN", "program": "dft", "energy_above_hull_meV_per_atom": 3, "band_gap_eV": 0.0, "magnetic_order": "none"}, "run_times": {"this_property": ["HSE06 single point with band energies (10 atoms, 72 k-points, bands at 6 k-points): 27 s on 16 vCPUs (Intel Xeon)."]}}